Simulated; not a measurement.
{"series": "Single impacts of Ar on TiN(111), with a full layer of O in the places of the next N, along the normal, aimed at point 1 of an evenly scattered sequence", "what_changes": "the impact's energy", "about": "These values are gathered from the members' own records, and the series may have further members that aren't given here. A pair of members is compared in the methods that have both. The methods disagree on it if two put it in opposite orders, each by more than any stated margin, and it's otherwise too close to tell if one is within that margin. Signs are counted likewise. A percentage is null where the mean size is within the margin. Agreement between methods doesn't show that they're right.", "quantities": [{"quantity": "the share of its energy that the projectile takes away, in %", "methods_and_checks": ["Each value is from one trajectory of a neutral atom into a slab at rest, by Born–Oppenheimer dynamics in VASP in the functional that is named. It hasn't been checked against measurements. The periodic cells are small, which can change what leaves and the damage. Such cells were tested against much larger ones with Ar, on a learned potential. Where either cell lost an atom off its top, both lost as many in about 70%. The counts of broken bonds differed by 28% of their mean. Bonds are judged by distance."], "members": [{"member": "25 eV", "note": "In r²SCAN: The Ar is reflected, and keeps 2.86 eV (11.4% of its energy). Nothing else leaves within 259 fs. No bond is left broken or new.", "r²SCAN": 11.4}, {"member": "50 eV", "note": "In r²SCAN: The Ar is reflected, and keeps 3.59 eV (7.2% of its energy). Nothing else leaves within 468 fs. No bond is left broken or new. Its own record lists a doubt.", "r²SCAN": 7.2}]}, {"quantity": "the projectile's greatest depth beneath the host's highest atom, in Å", "methods_and_checks": ["Each value is from one trajectory of a neutral atom into a slab at rest, by Born–Oppenheimer dynamics in VASP in the functional that is named. It hasn't been checked against measurements."], "members": [{"member": "25 eV", "r²SCAN": -1.32}, {"member": "50 eV", "note": "Its own record lists a doubt.", "r²SCAN": -0.84}]}, {"quantity": "the greatest kinetic energy of any of the slab's atoms, in eV", "methods_and_checks": ["Each value is from one trajectory of a neutral atom into a slab at rest, by Born–Oppenheimer dynamics in VASP in the functional that is named. It hasn't been checked against measurements."], "members": [{"member": "25 eV", "r²SCAN": 9.35}, {"member": "50 eV", "note": "Its own record lists a doubt.", "r²SCAN": 18.44}]}, {"quantity": "the potential energy at the step with the greatest force on the projectile, in eV", "methods_and_checks": ["Single points in VASP on structures from one r²SCAN trajectory for each member, counted from the slab at rest and the projectile far away. All the methods share those structures, and what an impact leaves is partly chance, so their agreement doesn't make a jump between members a trend. No such energy has been checked against a measurement."], "members": [{"member": "25 eV", "r²SCAN": 9.84, "r²SCAN+rVV10": 9.63, "PBEsol": 9.14, "RPBE": 10.33}, {"member": "50 eV", "note": "Its own record lists a doubt.", "r²SCAN": 18.34, "r²SCAN+rVV10": 18.12, "PBEsol": 17.23, "RPBE": 18.84}], "agreement": {"margin": 0.2, "all methods": {"on_each_member's_sign": {"agree": 2, "disagree": 0}, "on_each_pair's_order": {"agree": 1, "disagree": 0}}, "r²SCAN+rVV10 against r²SCAN": {"on_each_member's_sign": {"agree": 2, "disagree": 0}, "on_each_pair's_order": {"agree": 1, "disagree": 0}, "mean_difference": -0.215, "mean_absolute_difference_as_percent_of_the_mean_size": 1.5, "mean_absolute_difference_in_changes_between_members_as_percent_of_their_mean_size": 0.1}, "PBEsol against r²SCAN": {"on_each_member's_sign": {"agree": 2, "disagree": 0}, "on_each_pair's_order": {"agree": 1, "disagree": 0}, "mean_difference": -0.905, "mean_absolute_difference_as_percent_of_the_mean_size": 6.4, "mean_absolute_difference_in_changes_between_members_as_percent_of_their_mean_size": 4.8}, "RPBE against r²SCAN": {"on_each_member's_sign": {"agree": 2, "disagree": 0}, "on_each_pair's_order": {"agree": 1, "disagree": 0}, "mean_difference": 0.495, "mean_absolute_difference_as_percent_of_the_mean_size": 3.5, "mean_absolute_difference_in_changes_between_members_as_percent_of_their_mean_size": 0.1}}}]}